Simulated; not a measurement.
{"formula": "Sc5MgAu4", "space_group": "P4/mmm", "property": "Mössbauer parameters", "of": {"nucleus": "197Au"}, "method": {"name": "r²SCAN", "program": "dft", "known_error": "Those of linear gold(I) were 11 to 38% too small, and those of square-planar gold(III) up to 1.9 mm/s off, most of all where the measured one is near zero."}, "notes": ["Spin–orbit coupling is left out, which can move the gradients at and beside Au. In our tests it moved some heavy elements' by next to nothing, and Bi's in Bi₂Se₃ by over half.", "The line was fitted to shifts from −1.47 to +2.45 mm/s, so one outside that range may be further off."], "caution": "Some of these results are doubtful; see the notes after them.", "values": {"sites": {"Au1": {"isomer_shift_mm_per_s": null, "quadrupole_splitting_mm_per_s": 0.29, "Vzz_1e21_V_per_m2": 2.77, "asymmetry": 0, "Vzz_axis": "along c"}, "Au2": {"isomer_shift_mm_per_s": null, "quadrupole_splitting_mm_per_s": -0.74, "Vzz_1e21_V_per_m2": -6.94, "asymmetry": 0, "Vzz_axis": "along c"}}}, "structure": {"cell": {"a": 3.432, "c": 17.04}, "sites": [["Sc", "1a", 0, 0, 0], ["Sc", "2g", 0, 0, 0.1944], ["Sc", "2g", 0, 0, 0.3869], ["Mg", "1d", 0.5, 0.5, 0.5], ["Au", "2h", 0.5, 0.5, 0.0987], ["Au", "2h", 0.5, 0.5, 0.2971]], "relaxed_in": "r²SCAN", "starting_structure": "a calculated one from the Alexandria database"}, "ground_state": {"method": "r²SCAN", "program": "dft", "energy_above_hull_meV_per_atom": 63, "magnetic_order": "none"}, "notes_on_the_results": {"notes": ["The parameters are for atoms at rest. Velocities are for the γ ray of 77.3 keV. The splitting has the sign of eQVzz, for the ground level's tabulated quadrupole moment Q of +547 mb (Stone, IAEA, INDC(NDS)-0833, 2021). A site's number counts its element's sites in the structure's order.", "At Au1 the isomer shift comes out as +5.71 mm/s.", "At Au1, a coarser mesh of k-points changes the quadrupole splitting by 0.02 mm/s.", "At Au2 the isomer shift comes out as +5.82 mm/s.", "By Löwdin's projections in the DFT code, Au1's d orbitals hold 9.60 electrons, and dxy + dx²−y² − (dxz + dyz)/2 − dz² is 0.00, with z along the axis of Vzz; Au2's d orbitals hold 9.59 electrons, and dxy + dx²−y² − (dxz + dyz)/2 − dz² is 0.00, with z along the axis of Vzz. These counts move charge from anions to cations, so they compare only between sites with like neighbours, and to about 0.03 electron. A positive imbalance makes Vzz more positive, but uneven p orbitals, which aren't counted, often outweigh it.", "The isomer shift is against a source in Pt, from the density at the nucleus by a straight line that is fitted to the measured shifts of 12 sites. It misses those by nearly a fifth of their range, so the shift isn't given as a value."]}, "run_times": {"this_property": ["r²SCAN single point with electric field gradients (10 atoms, 1,944 k-points): 1.8 min on 4 vCPUs (Intel Xeon).", "r²SCAN single point with electric field gradients on a coarser k-mesh as a check (10 atoms, 1,014 k-points): 87 s on 4 vCPUs (Intel Xeon).", "r²SCAN single point (10 atoms, 392 k-points): 28 s on 4 vCPUs (AMD EPYC).", "Together these used 15 vCPU-minutes."]}}